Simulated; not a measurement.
{"formula": "K3Tl2RhO6", "space_group": "C2/m", "property": "relaxed structure and formation energy", "method": {"name": "r²SCAN", "program": "our DFT code", "known_error": "On oxides and halides in our tests, it missed measured formation enthalpies by 0.07 eV per atom and volumes by 1% on average. Its competing phases and elements may have used any of our builds. Put on one zero, their energies agreed within 0.13 meV per atom in nine of ten, but about one magnetic run in fifty ended in another state."}, "notes": ["A learned potential took the relaxation's first steps, and DFT finished it. No distortion of lower symmetry was looked for, except any that an order of spins or orbitals brings, so the crystal may be unstable against one.", "The values with spin–orbit coupling rest on a further run, with no atom moved. All the others leave it out. In our tests on six compounds, our DFT code and VASP differed by 0.01 eV per atom on average in the coupling's effect on the formation energy.", "The hull is built from a list of measured and predicted phases of these elements, in the same method. Most of those were relaxed by a learned potential and then loosely by DFT, which in a few left the potential's cell as it was.", "In our tests the cohesive energies of 22 transition metals missed by 0.4 eV per atom on average, and a compound carries its elements' errors in proportion.", "Without spin–orbit coupling, which lowers free atoms of Tl, Pb, Bi and Po, the cohesive energy is too high.", "A label such as K1 counts that element's sites, in the structure's order.", "The formation energy is relative to bcc K, hcp Tl, fcc Rh and O₂ molecules.", "Our list of phases has no other structure of this formula, so none was compared."], "caution": "Some of these results are doubtful; see the notes after them.", "structure": {"cell": {"a": 5.867, "b": 10.154, "c": 6.261, "beta": 108.29}, "sites": [["K", "2a", 0, 0, 0], ["K", "4g", 0, 0.3323, 0], ["Tl", "4h", 0, 0.1666, 0.5], ["Rh", "2d", 0, 0.5, 0.5], ["O", "4i", 0.2648, 0, 0.6852], ["O", "8j", 0.2106, 0.3512, 0.6852]], "relaxed_in": "r²SCAN", "before_relaxation": {"source": "a calculated one from the Alexandria database", "space_group": "C2/m", "cell": {"a": 5.982, "b": 10.35, "c": 6.338, "beta": 108.48}, "sites": [["K", "2a", 0, 0, 0], ["K", "4g", 0, 0.3331, 0], ["Tl", "4h", 0, 0.1666, 0.5], ["Rh", "2d", 0, 0.5, 0.5], ["O", "4i", 0.2684, 0, 0.6849], ["O", "8j", 0.2089, 0.353, 0.6856]]}}, "values": {"formation_energy_eV_per_atom": -1.224, "energy_above_hull_meV_per_atom": 0, "cohesive_energy_eV_per_atom": 3.66, "band_gap_eV": 0.98, "gap_is_direct": false, "least_direct_gap_eV": 1.16, "density_g_per_cm3": 6.8, "volume_Å3_per_atom": 14.75, "magnetic_order": "none", "formation_energy_with_spin_orbit_eV_per_atom": -1.21, "band_gap_with_spin_orbit_eV": 0.98, "least_direct_gap_with_spin_orbit_eV": 1.17, "dimensions_of_bonding": 3, "is_polar": false, "nearest_neighbours_Å": {"Rh–O": 2.06, "Tl–O": 2.34, "K–O": 2.64}, "neighbours": {"K1": "6 O (4 at 2.64 and 2 at 2.87 Å) [KO₆ octahedron, angles 70 to 110°]", "K2": "6 O (4 at 2.64 and 2 at 2.85 Å) [KO₆ octahedron, angles 70 to 105°]", "Tl": "6 O at 2.34 Å [TlO₆ octahedron, angles 74 to 100°]", "Rh": "6 O at 2.06 Å [RhO₆ octahedron, angles 86 to 94°]", "O1": "1 Rh at 2.06 Å, 2 Tl at 2.34 Å and 3 K (2 at 2.64 and 1 at 2.87 Å)", "O2": "1 Rh at 2.06 Å, 2 Tl at 2.34 Å and 3 K (2 at 2.64 and 1 at 2.85 Å)"}, "shortest_distances_of_other_pairs_Å": {"K–K": 3.37, "Tl–Tl": 3.38, "Tl–Rh": 3.39, "K–Tl": 3.55, "K–Rh": 3.56}, "lowest_mixture_of_other_formulas": [{"formula": "KTlO2", "space_group": "R-3m", "share_of_atoms": 0.667, "formation_energy_eV_per_atom": -1.182, "structure_is_from": "the Materials Project"}, {"formula": "KRhO2", "space_group": "R-3m", "share_of_atoms": 0.333, "formation_energy_eV_per_atom": -1.278, "structure_is_by_analogy": true}], "energy_above_that_mixture_meV_per_atom": -10}, "notes_on_the_results": {"notes": ["Through its 6 O, Tl shares edges with 3 Tl and 3 Rh. Through its 6 O, Rh shares edges with 6 Tl. That count leaves out K.", "No moments survive from a start with parallel spins.", "The band gap is indirect, from the zone-boundary point k = (0, 1, 0.5) to Γ. The least direct gap lies at Γ. Here k is in the reciprocal axes of the conventional cell.", "In our tests on compounds of Rh, Ir, Pd, Pt or Au with oxygen or a halogen, so narrow a gap in r²SCAN was typically 45 to 65% narrower than HSE06's, which may itself be too wide."]}, "run_times": {"relaxation_and_ground_state": ["The learned potential PET-MAD, first guess at the structure, which DFT may not use (12 atoms): 13 s on 4 vCPUs (AMD EPYC).", "Our DFT code, r²SCAN single point, 3 runs (12 atoms): from 6 s (84 k-points) to 22 s (240 k-points) on 4 vCPUs (AMD EPYC), summing to 41 s.", "Our DFT code, r²SCAN relaxation (12 atoms, 60 k-points, 5 steps): 9 s on 4 vCPUs (AMD EPYC).", "Our DFT code, r²SCAN single point with band energies (12 atoms, 135 k-points, bands at 216 k-points): 12 s on 16 vCPUs (AMD EPYC).", "Our DFT code, r²SCAN single point with band energies (12 atoms, 135 k-points, bands at 20 k-points): 8 s on 4 vCPUs (AMD EPYC).", "Our DFT code, r²SCAN+SOC single point with band energies (12 atoms, 84 k-points, bands at 11 k-points): 12 s on 16 vCPUs (AMD EPYC).", "Together these used 11 vCPU-minutes."]}}